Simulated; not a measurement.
{"formula": "TaP2NCl12", "space_group": "C2/c", "property": "relaxed structure and formation energy", "method": {"name": "r²SCAN+rVV10", "program": "dft", "known_error": "On crystals of molecules or chains in our tests, it missed measured formation enthalpies by 0.07 eV per atom and volumes by 3% on average. Its competing phases and elements may have used any of our builds. Put on one zero, their energies agreed within 0.13 meV per atom in nine of ten, but about one magnetic run in fifty ended in another state."}, "notes": ["A learned potential took the relaxation's first steps, and DFT finished it. No distortion of lower symmetry was looked for, except any that an order of spins or orbitals brings, so the crystal may be unstable against one.", "The values with spin–orbit coupling rest on a further run, with no atom moved. All the others leave it out.", "The hull is built from a list of measured and predicted phases of these elements, in the same method. Most of those were relaxed by a learned potential and then loosely by DFT, which in a few left the potential's cell as it was.", "In our tests the cohesive energies of 22 transition metals missed by 0.4 eV per atom on average, and a compound carries its elements' errors in proportion.", "The cohesive energy is relative to free atoms, and not to free molecules.", "A label such as Cl1 counts that element's sites, in the structure's order.", "The formation energy is relative to bcc Ta, black P (measured enthalpies usually start from red P or else from white P, which lies higher), N₂ molecules and Cl₂ molecules.", "Our list of phases has no other structure of this formula, so none was compared.", "In a crystal of molecules, the gap in r²SCAN+rVV10 was typically 35 to 45% narrower than by G₀W₀ in our tests."], "structure": {"cell": {"a": 13.353, "b": 8.493, "c": 14.904, "beta": 104.41}, "sites": [["Ta", "4a", 0, 0, 0], ["P", "8f", 0.1135, 0.4224, 0.2711], ["N", "4e", 0, 0.3637, 0.25], ["Cl", "8f", 0.0407, 0.2708, 0.5068], ["Cl", "8f", 0.0725, 0.0186, 0.1606], ["Cl", "8f", 0.1323, 0.3642, 0.8258], ["Cl", "8f", 0.1628, 0.061, 0.9728], ["Cl", "8f", 0.1679, 0.4286, 0.1598], ["Cl", "8f", 0.2046, 0.2794, 0.3575]], "relaxed_in": "r²SCAN+rVV10", "before_relaxation": {"source": "a measured one from the Crystallography Open Database", "space_group": "C2/c", "cell": {"a": 13.396, "b": 8.517, "c": 15.094, "beta": 103.86}, "sites": [["Ta", "4a", 0, 0, 0], ["P", "8f", 0.1128, 0.4285, 0.2709], ["N", "4e", 0, 0.3713, 0.25], ["Cl", "8f", 0.0397, 0.269, 0.5085], ["Cl", "8f", 0.069, 0.0208, 0.1576], ["Cl", "8f", 0.1324, 0.3613, 0.825], ["Cl", "8f", 0.1625, 0.0576, 0.9736], ["Cl", "8f", 0.1673, 0.4342, 0.1619], ["Cl", "8f", 0.2008, 0.2844, 0.3548]]}}, "values": {"formation_energy_eV_per_atom": -1.177, "energy_above_hull_meV_per_atom": 0, "cohesive_energy_eV_per_atom": 3.43, "band_gap_eV": 3.29, "gap_is_direct": false, "least_direct_gap_eV": 3.32, "density_g_per_cm3": 2.77, "volume_Å3_per_atom": 25.58, "magnetic_order": "none", "formation_energy_with_spin_orbit_eV_per_atom": -1.176, "band_gap_with_spin_orbit_eV": 3.21, "least_direct_gap_with_spin_orbit_eV": 3.25, "dimensions_of_bonding": 0, "is_polar": false, "nearest_neighbours_Å": {"P–N": 1.55, "P–Cl": 1.96, "Ta–Cl": 2.35}, "neighbours": {"Ta": "6 Cl (2 at 2.35, 2 at 2.36 and 2 at 2.37 Å) [TaCl₆ octahedron]", "P": "1 N at 1.55 Å and 3 Cl (1 at 1.96, 1 at 1.97 and 1 at 1.98 Å)", "N": "2 P at 1.55 Å (143° apart)", "Cl1, Cl2 and Cl4": "1 Ta at 2.35 to 2.37 Å", "Cl3, Cl5 and Cl6": "1 P at 1.96 to 1.98 Å"}, "lowest_mixture_of_other_formulas": [{"formula": "TaPCl10", "space_group": "P-1", "share_of_atoms": 0.75, "formation_energy_eV_per_atom": -1.293, "structure_is_from": "the Materials Project"}, {"formula": "PNCl2", "space_group": "P4_1", "share_of_atoms": 0.25, "formation_energy_eV_per_atom": -0.78, "structure_is_from": "our own calculations"}], "energy_above_that_mixture_meV_per_atom": -12}, "measured": ["Measured at 150 K: a = 13.396 Å, b = 8.517 Å, c = 15.094 Å and β = 103.86° (Rivard et al., Acta Crystallographica C, 2002; COD 2012954). The relaxed volume is 2.1% smaller. In the measured cell, the relaxed fractional coordinates put every atom within 0.08 Å of its measured place."], "notes_on_the_results": {"notes": ["Through its 6 Cl, Ta shares no corner. Through its 1 N and 3 Cl, P shares a corner with 1 P (P–N–P 143°).", "The strongest bonds, judged by their lengths, form separate P₂NCl₆ and TaCl₆ groups, and the shortest contact between those is Cl–Cl at 3.34 Å.", "The PNCl₂ in the mixture lies 26 meV per atom below a measured form, which is in space group Pnma (COD 1527202).", "The relaxed crystal is itself among the listed phases, one from the Materials Project, and the Materials Project or the COD lists a sample in its space group.", "No moments survive from a start with parallel spins.", "The band gap is indirect, from the zone-boundary point k = (1, 0, 0) to Γ. The least direct gap lies at Γ. Here k is in the reciprocal axes of the conventional cell."]}, "run_times": {"relaxation_and_ground_state": ["The learned potential PET-MAD, first guess at the structure, which DFT may not use (32 atoms): 16 s on 4 vCPUs (Intel Xeon).", "r²SCAN+rVV10 single point (32 atoms, 15 k-points, spin-polarised): 12 s on 16 vCPUs (Intel Xeon).", "r²SCAN+rVV10 single point (32 atoms, 9 k-points): 20 s on 4 vCPUs (AMD EPYC).", "r²SCAN+rVV10 relaxation, 2 runs (32 atoms): 23 s (64 k-points, 2 steps) and 26 s (15 k-points, 8 steps) on 16 vCPUs (AMD EPYC).", "r²SCAN+rVV10 single point with band energies, 2 runs (32 atoms, 15 k-points): 12 s (bands at 18 k-points) and 17 s (bands at 50 k-points) on 16 vCPUs (AMD EPYC).", "r²SCAN+rVV10+SOC single point with band energies (32 atoms, 9 k-points, bands at 9 k-points): 13 s on 16 vCPUs (AMD EPYC).", "Together these used 30 vCPU-minutes."]}}